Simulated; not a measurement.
{"formula": "CsKTlSb", "space_group": "Amm2", "property": "spin–orbit splittings at the band edges", "method": {"name": "r²SCAN with spin–orbit coupling", "program": "dft", "known_error": "In our tests on 11 semiconductors with no atom heavier than tellurium, r²SCAN's split-off energies were typically 5% under the measured ones (in Carrier and Wei, arXiv:cond-mat/0403409), while its gaps are usually too narrow, and its spin splittings have had only one test against measurement (Sakano et al., arXiv:1205.3005)."}, "notes": ["The bands, and so the gap, were made self-consistent with spin–orbit coupling, with no atom moved.", "Coordinates of k are in the reciprocal axes of the conventional cell.", "The remaining notes are on the crystal's structure and ground state.", "With spin–orbit coupling a gap in r²SCAN+rVV10 is usually too narrow, so it needn't be nearer the real one than the gap without."], "caution": "The crystal's structure or ground state is in some doubt; see the notes after the results.", "structure": {"cell": {"a": 4.621, "b": 5.501, "c": 13.815}, "sites": [["Cs", "2a", 0, 0, 0], ["K", "2b", 0.5, 0, 0.2903], ["Tl", "2b", 0.5, 0, 0.5866], ["Sb", "2a", 0, 0, 0.7215]], "relaxed_in": "r²SCAN+rVV10", "starting_structure": "a calculated one from the Alexandria database"}, "values": {"r²SCAN_gap_without_the_coupling_eV": 0.45, "r²SCAN_gap_with_the_coupling_eV": 0.33, "valence_top_at": "near k = (0.05, 0.52, 0)", "conduction_bottom_at": "near k = (0, 0.52, 0.01)", "valence_spin_splitting_meV": 200, "conduction_spin_splitting_meV": 90}, "ground_state": {"method": "r²SCAN+rVV10", "program": "dft", "energy_above_hull_meV_per_atom": 53, "magnetic_order": "none"}, "notes_on_the_results": {"notes": ["Without the coupling, neither edge is a threefold level that lies clear of the other bands, so no split-off energy is given.", "Spins at the valence edge: the band's two branches lie 200 meV apart. The edge is a valley away from the k-points at which time reversal makes them meet, so it has no linear coefficient. Of such points the band comes nearest to the edge at the zone-boundary point k = (0, 0, 1), 156 meV lower, near which its branches part by 2αk, with α of 1.80 eV Å along [1 0 0] and next to nothing across it.", "Spins at the conduction edge: the band's two branches lie 90 meV apart, with their spins along [1 0 0]. The edge is a valley away from the k-points at which time reversal makes them meet, so it has no linear coefficient. Of such points the band comes nearest to the edge at the zone-boundary point k = (0.5, 0.5, 0.5), 21 meV higher, near which its branches part by 2αk, with α of 0.44 eV Å along [0 3 −1], 0.10 along [1 0 0], and next to nothing at right angles to both.", "The remaining notes are on the crystal's structure and ground state.", "In r²SCAN+rVV10, a gap as narrow as this crystal's is often half the real one, or less."]}, "run_times": {"this_property": ["r²SCAN single point, 2 runs (4 atoms): 8 s (48 k-points) and 11 s (216 k-points) on 4 vCPUs (Intel Xeon).", "r²SCAN single point with band energies, 3 runs (4 atoms, 144 k-points): from 11 s (bands at 33 k-points) to 16 s (bands at 139 k-points) on 4 vCPUs (Intel Xeon), summing to 41 s.", "r²SCAN+SOC single point with band energies (4 atoms, 90 k-points, with a search for the band edges over many further k-points): 23 s on 16 vCPUs (Intel Xeon).", "Together these used 10 vCPU-minutes."]}}